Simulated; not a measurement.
{"series": "Loss of OMe from B(OMe)Z2 as a radical, in the gas", "what_changes": "the ligand Z, which stays", "about": "These values are gathered from the members' own records, and the series may have further members that aren't given here. A pair of members is compared in the methods that have both. The methods disagree on it if two put it in opposite orders, each by more than any stated margin, and it's otherwise too close to tell if one is within that margin. Signs are counted likewise. A percentage is null where the mean size is within the margin. Agreement between methods doesn't show that they're right.", "quantities": [{"quantity": "the reaction's enthalpy at 298 K, in kJ/mol", "methods_and_checks": ["Single points, in Gaussian bases, on PBE0-D3(BJ) structures, with shared vibrational and spin–orbit terms. CCSD(T) is in a triple-zeta basis, with MP2's correction to quadruple zeta. A member may never have been made. The check that follows covers only the members that are marked as within it. On 36 measured main-group bond enthalpies (nearly all to H, halogens or alkyls, and none of them to Ga or In), ωB97M-V is off by a mean of 10 kJ/mol (3.1%), and passes the marks that were set beforehand."], "members": [{"member": "BH2(OMe) (Z = H)", "ωB97M-V": 586.9, "PBE0-D3(BJ)": 566.0, "r²SCAN-D4": 554.1, "ωB97M(2)": 589.1, "CCSD(T)": 586.8}, {"member": "BMe2(OMe) (Z = Me)", "ωB97M-V": 570.2, "PBE0-D3(BJ)": 543.8, "r²SCAN-D4": 532.3, "ωB97M(2)": 574.2, "CCSD(T)": 574.5}, {"member": "BCl2(OMe) (Z = Cl)", "ωB97M-V": 568.9, "PBE0-D3(BJ)": 541.2, "r²SCAN-D4": 528.4, "ωB97M(2)": 570.7, "CCSD(T)": 568.2}, {"member": "B(OMe)3 (Z = OMe, methoxo)", "ωB97M-V": 564.3, "PBE0-D3(BJ)": 534.5, "r²SCAN-D4": 526.1, "ωB97M(2)": 564.0, "CCSD(T)": 566.4}], "agreement": {"margin": 4.0, "all methods": {"on_each_member's_sign": {"agree": 4, "disagree": 0}, "on_each_pair's_order": {"agree": 4, "disagree": 0, "too_close_to_tell": 2}}, "PBE0-D3(BJ) against ωB97M-V": {"on_each_member's_sign": {"agree": 4, "disagree": 0}, "on_each_pair's_order": {"agree": 5, "disagree": 0, "too_close_to_tell": 1}, "mean_difference": -26.2, "mean_absolute_difference_as_percent_of_the_mean_size": 4.6, "mean_absolute_difference_in_changes_between_members_as_percent_of_their_mean_size": 40.5}, "r²SCAN-D4 against ωB97M-V": {"on_each_member's_sign": {"agree": 4, "disagree": 0}, "on_each_pair's_order": {"agree": 4, "disagree": 0, "too_close_to_tell": 2}, "mean_difference": -37.3, "mean_absolute_difference_as_percent_of_the_mean_size": 6.5, "mean_absolute_difference_in_changes_between_members_as_percent_of_their_mean_size": 33.9}, "ωB97M(2) against ωB97M-V": {"on_each_member's_sign": {"agree": 4, "disagree": 0}, "on_each_pair's_order": {"agree": 5, "disagree": 0, "too_close_to_tell": 1}, "mean_difference": 1.93, "mean_absolute_difference_as_percent_of_the_mean_size": 0.4, "mean_absolute_difference_in_changes_between_members_as_percent_of_their_mean_size": 19.2}, "CCSD(T) against ωB97M-V": {"on_each_member's_sign": {"agree": 4, "disagree": 0}, "on_each_pair's_order": {"agree": 4, "disagree": 0, "too_close_to_tell": 2}, "mean_difference": 1.4, "mean_absolute_difference_as_percent_of_the_mean_size": 0.3, "mean_absolute_difference_in_changes_between_members_as_percent_of_their_mean_size": 24.9}}}, {"quantity": "the length of the bond that breaks, in Å", "methods_and_checks": ["Relaxed in PBE0-D3(BJ), in the DFT code. On 33 measured gas-phase bond lengths, PBE0-D3(BJ) is off by a mean of 0.009 Å (0.5%), and passes the marks that were set beforehand."], "members": [{"member": "BH2(OMe) (Z = H)", "PBE0-D3(BJ)": 1.339}, {"member": "BMe2(OMe) (Z = Me)", "PBE0-D3(BJ)": 1.361}, {"member": "BCl2(OMe) (Z = Cl)", "PBE0-D3(BJ)": 1.332}, {"member": "B(OMe)3 (Z = OMe, methoxo)", "PBE0-D3(BJ)": 1.363}]}]}